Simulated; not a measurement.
{"formula": "YNiRuGe2", "space_group": "I-4m2", "property": "Bader charges", "method": {"name": "r²SCAN, with Bader's analysis of the density", "program": "our DFT code", "known_error": "In our tests on over 100 crystals, our DFT code's and VASP's mean charges of an element differed by 0.01 e in the median, and by about 0.3 e at most, in perchlorates, where our DFT code's match a calculation with all the electrons."}, "notes": ["A Bader charge is not an oxidation state: in a salt it's usually smaller, and in an alloy it also counts how the atoms share the space.", "Our own script averages the atoms' charges, and gives any maximum of the density on a bond between two like atoms of a non-metal or metalloid to those atoms.", "Electrons between the atoms, as in an electride, count as an atom's unless the density has a maximum there."], "structure": {"cell": {"a": 4.013, "c": 10.362}, "sites": [["Y", "2a", 0, 0, 0], ["Ni", "2c", 0, 0.5, 0.25], ["Ru", "2d", 0, 0.5, 0.75], ["Ge", "4e", 0, 0, 0.3764]], "relaxed_in": "r²SCAN", "starting_structure": "a calculated one, made by putting other elements into a structure from the Materials Project or the Crystallography Open Database and relaxing it with the learned potential PET-OMat"}, "values": {"mean_charges_e": {"Y": 1.74, "Ni": -0.25, "Ru": -0.66, "Ge": -0.42}, "mean_basin_volumes_Å3": {"Y": 15.3, "Ni": 13.7, "Ru": 18.8, "Ge": 17.8}}, "ground_state": {"method": "r²SCAN", "program": "our DFT code", "energy_above_hull_meV_per_atom": 26, "magnetic_order": "none"}, "run_times": {"this_property": ["Our DFT code, r²SCAN single point with Bader charges (5 atoms, 1,125 k-points): 23 s on 4 vCPUs (AMD EPYC)."]}}